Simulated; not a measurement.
{"material": "amorphous Ga₇₉Si₂₁ oxide", "nominal_atomic_percent": {"Ga": 30.33, "O": 61.61, "Si": 8.06}, "how_its_cells_were_made": "The learned potential PET-MAD-S 1.6 cooled 6 melts of about 99 atoms (starting temperature 3600 to 4000 K) at 79 to 89 K/ps, with its pressure corrected to DFT's, to 45% of their starting temperature, and then to 300 K in a few ps. VASP, in r²SCAN+rVV10 without spin, then relaxed each glass's atoms and volume at 0 K. Springs kept the hot anions from pairing. So fast a quench leaves more disorder than a real glass has, and the composition may really crystallise or unmix.", "cell": "Number 5 of 6. One cell's values scatter about the glass's.", "atoms_in_the_cell": {"Ga": 30, "O": 61, "Si": 8}, "structure": {"method": "A learned potential's quench, last relaxed in r²SCAN+rVV10 by our DFT code.", "cubic_cell_side_angstrom": 10.712, "positions_angstrom": {"Ga": [[4.98, 10.43, 8.19], [7.75, 4.33, 6.59], [2.69, 7.3, 9.76], [8.1, 7.42, 7.19], [2.24, 5.32, 6.09], [5.43, 8.18, 10.46], [7.96, 2.51, 9.55], [8.47, 0.71, 3.96], [0.22, 6.68, 8.02], [4.01, 0.67, 3.03], [5.34, 5.19, 5.16], [0.44, 6.48, 1.47], [9.72, 4.57, 10.33], [10.43, 9.19, 0.42], [0.8, 1.03, 2.34], [10.63, 3.97, 5.68], [2.48, 9.29, 7.42], [3.06, 1.74, 8.15], [5.08, 8.32, 2.95], [2.4, 8.81, 1.6], [7.88, 7.84, 1.18], [7.48, 10.55, 10.11], [2.84, 2.63, 4.71], [0.73, 1.07, 6.8], [10.27, 9.31, 5.95], [2.11, 3.84, 0.34], [6.84, 5.49, 9.46], [8.73, 6.01, 3.84], [8.64, 1.4, 6.99], [5.77, 1.94, 5.87]], "O": [[8.31, 3.09, 7.76], [8.34, 5.22, 2.1], [3.14, 10.61, 8.64], [2.92, 4.56, 1.76], [6.64, 8.44, 7.47], [7.87, 4.23, 10.3], [1.71, 7.36, 2.59], [10.23, 2.26, 6.07], [0.16, 8.53, 4.43], [1.22, 7.89, 0.11], [7.51, 1.42, 5.5], [3.68, 9.58, 2.8], [2.33, 1.52, 3.25], [3.67, 8.17, 0.35], [10.61, 6.06, 3.56], [1.28, 2.05, 0.59], [5.02, 1.41, 7.51], [7.09, 2.9, 2.59], [9.84, 7.98, 7.27], [4.5, 1.61, 4.6], [8.5, 9.41, 0.29], [3.2, 3.1, 9.46], [4.29, 9.12, 6.91], [6.06, 8.85, 4.39], [1.6, 4.0, 4.88], [4.08, 4.35, 4.09], [5.32, 4.59, 9.18], [0.47, 4.78, 0.73], [6.95, 7.05, 10.36], [7.18, 0.35, 2.74], [4.3, 6.67, 3.03], [1.11, 1.7, 8.58], [5.8, 9.87, 9.71], [4.61, 7.37, 8.79], [5.54, 4.78, 1.73], [1.85, 7.68, 8.13], [1.35, 10.06, 6.28], [10.0, 1.34, 3.23], [6.76, 5.26, 3.98], [6.05, 3.77, 6.13], [7.23, 1.49, 0.33], [9.84, 2.66, 10.01], [10.53, 0.05, 10.13], [2.41, 1.92, 6.41], [9.88, 6.03, 9.3], [2.73, 5.44, 9.77], [8.99, 4.67, 5.26], [0.59, 5.21, 6.97], [3.46, 4.63, 7.25], [6.12, 8.53, 1.46], [8.07, 7.24, 5.35], [7.76, 0.87, 8.64], [9.83, 0.02, 7.06], [7.49, 5.78, 7.72], [8.09, 7.72, 3.05], [2.07, 6.87, 5.2], [0.97, 10.01, 1.69], [4.98, 1.4, 1.7], [5.0, 6.63, 6.17], [9.73, 7.54, 1.12], [8.59, 9.74, 4.84]], "Si": [[5.17, 7.75, 7.28], [7.62, 8.5, 4.39], [6.58, 1.54, 1.85], [0.98, 7.22, 4.07], [6.95, 4.51, 2.51], [4.16, 5.13, 2.59], [3.77, 4.54, 8.83], [0.34, 1.53, 10.01]]}}, "density": {"method": "The volume that VASP's r²SCAN+rVV10 gave after the learned potential's quench.", "known_error": "It was 4% from the measured density (root mean square) in 45 oxide glasses and dense films.", "g_per_cm3": 4.45}, "thermal_conductivity": {"method": "Calculated by the harmonic theory of Allen and Feldman, in r²SCAN+rVV10 without spin, by our plane-wave PAW DFT code. That relaxed the cell's atoms again at its volume, to 0.003 eV/Å, and found its force constants by perturbation theory, at 500 eV and Γ. They were interpolated to 4×4×4 wavevectors, with the long-ranged forces of the Born charges. A mode's diffusivity sums its couplings to the others by the heat flux, and we gave that sum's delta function a Gaussian's standard deviation of 1.2 meV, which is four spacings of the lower half of the modes. The modes have Bose–Einstein statistics, and the structure is frozen at every temperature. Anharmonicity, the long free paths of sound waves, any electrons' heat and a film's interfaces are left out.", "known_error": "It usually reads low, and it failed its check on films. For about 55 bulk oxide glasses at room temperature, it gave a median 0.8 of the measured value, and 0.65 to 1.1 for eight in ten. About a quarter of those were measured as diffusivities, which we multiplied by our own heat capacities. For 19 oxide and nitride films the median was 0.8 too, but that range was 0.5 to 1.6, and it predicted the changes between one laboratory's films no better than assuming none. In–Zn and In–Ga–Zn oxides read 0.45 to 0.75, and no oxide of Hf or Zr could be checked. Other temperatures are nearly unchecked, and the cold values can be much lower still, as Si₃N₄'s was at 100 K.", "at_300_k_w_per_m_k": 0.807, "along_x_y_and_z_at_300_k_w_per_m_k": [0.929, 0.754, 0.737], "by_temperature_w_per_m_k": {"100 K": 0.46, "150 K": 0.607, "200 K": 0.7, "250 K": 0.763, "300 K": 0.807, "400 K": 0.863, "500 K": 0.895, "600 K": 0.915}}, "dielectric_response": {"method": "Perturbation theory in r²SCAN+rVV10 by our DFT code, on a shifted 2×2×2 mesh, with the ions' part from the harmonic modes at Γ. One soft mode can dominate that part in a cell.", "known_error": "These weren't themselves checked against measurements. In 356 oxide cells both constants were a median 2% above those of a method in VASP, whose static constant erred by about 25% against measured oxides. That one was 1.6 to 1.8 times too high for five of nine films with much La or Zr, and only 0.4 to 0.6 of the four highest measured constants, those of Nb₂O₅, SrTa₂O₆, LaLuO₃ and a bismuth borate.", "electronic_dielectric_constant": 3.14, "static_dielectric_constant": 9.17, "mean_born_charges_e": {"Ga": 2.93, "O": -1.86, "Si": 3.21}}, "run_times": ["r²SCAN+rVV10 relaxation, perturbation theory with a field and Allen–Feldman sums in our DFT code (99 atoms): 580 s on 16 vCPUs (AMD EPYC)."]}